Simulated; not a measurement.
{"formula": "AgInTe2", "space_group": "I-42d", "property": "the electronic and static permittivities, Born charges and optical vibrations at Γ", "method": {"name": "the dielectric response, starting from the crystal as relaxed in revPBE", "program": "our DFT code", "as_run": ["Our DFT code calculated the response to a field and the vibrations at Γ by perturbation theory in revPBE, for the relaxed crystal. The k-mesh may be coarse for the vibrations. It wasn't refined further, since a small error in their forces would change the static permittivity by under 4%."], "in_general": "Perturbation theory gives the electronic permittivity and, except in most magnets, the Born charges. Where it can't take the ground state's functional, another stands in. Harmonic vibrations give the ions' part. Against measurements, r²SCAN's electronic permittivity was typically 5% off (HSE06's 2%), at worst 31% high or 66% low, and the top frequency 3%. Across 120 crystals, r²SCAN's static permittivity was typically 4% off below 20, and 21% above. Our DFT code gives the electrons' response and force constants. A repeat uses VASP. Our own scripts take slopes where runs give only forces or Berry phases, impose symmetry and sum rules, find the modes, and apply Gonze and Lee's formulas.", "caveats": ["In our tests r²SCAN's ε∞ was 7% above measurement in GaAs, but 29% in Cu₂O, whose band edge has d states."]}, "notes": ["Our DFT code calculated the response to a field and the vibrations at Γ by perturbation theory in revPBE, for the relaxed crystal. The k-mesh may be coarse for the vibrations. It wasn't refined further, since a small error in their forces would change the static permittivity by under 4%."], "caution": "Some of these results are doubtful; see the notes after them.", "structure": {"cell": {"a": 6.647, "c": 13.119}, "sites": [["Ag", "4a", 0, 0, 0], ["In", "4b", 0, 0, 0.5], ["Te", "8d", 0.2467, 0.25, 0.125]], "relaxed_in": "revPBE", "starting_structure": "a measured one from the Crystallography Open Database"}, "values": {"electronic_permittivity": null, "static_permittivity": null, "refractive_index": null, "birefringence": null, "lowest_optical_vibration_at_Γ_in_cm⁻¹": null, "highest_vibration_at_Γ_without_the_longitudinal_shift_in_cm⁻¹": null, "highest_vibration_at_Γ_with_the_longitudinal_shift_in_cm⁻¹": null}, "notes_on_the_results": {"notes": ["This tool's values are printed only as calculated, and are too unsure to count as results. In revPBE the gap is only 0.08 eV, which is under the limit that we set for relying on the response to a field. The response to a field didn't converge with the k-points. Our DFT code puts the error of ε∞ at 29.", "Electronic permittivity ε∞, with the ions held: 12.87 in the plane of a and b and 14.81 along c, with a mean of 13.52. Well below the gap and above the vibrations, the mean gives a refractive index of 3.677, and the birefringence is 0.260, with the higher index for a field along c. In revPBE, whose gaps are usually too narrow, the least direct gap is only 0.08 eV, so the index and the figures that follow from it may be too large. In our tests r²SCAN's ε∞ was 7% above measurement in GaAs, but 29% in Cu₂O, whose band edge has d states.", "Born charges in e, as means over directions: Ag +1.41, In +2.86, Te −2.13 (principal values −2.89, −1.85 and −1.66).", "Static permittivity, with the ions free and the cell held: 16.0 in the plane of a and b and 18.5 along c, with a mean of 16.8. Of the 3.32 that the ions add to the mean, 0.83 comes from the vibration at 146 cm⁻¹ (kinetic energy 54% Te and 46% In), 0.63 from that at 112 cm⁻¹ (59% Te and 35% Ag) and 0.60 from that at 147 cm⁻¹ (58% Te and 41% In). The lowest vibration that adds 0.1 or more is at 90 cm⁻¹ (67% Ag, 18% Te and 16% In), and adds 0.28. The polar vibrations' mean frequency, weighted by what each adds and taken over inverse squares, is 125 cm⁻¹. That leaves out those under 90 cm⁻¹, which together add only 0.08.", "Optical vibrations at Γ, without the longitudinal shift, in cm⁻¹: 31* (×2), 41*, 49, 51* (×2), 90* (×2), 104, 105, 108, 112*, 113* (×2), 118, 146* (×2), 147*, 148* (×2), 149. Those marked * are infrared-active. The lowest one's kinetic energy is 58% Ag and 35% Te, and the highest one's 56% In and 44% Te. With the field that a long polar wave brings, the highest frequency in any direction is 158 cm⁻¹."], "on_the_method": {"caveats": ["This tool's values are printed only as calculated, and are too unsure to count as results.", "In revPBE, whose gaps are usually too narrow, the least direct gap is only 0.08 eV, so the index and the figures that follow from it may be too large."]}}, "run_times": {"this_calculation": ["Our DFT code, revPBE DFPT Γ-point phonons, permittivity and Born charges with their ground state (8 atoms, 147 k-points, 320-point k-mesh for the field's response in a reduced basis): 2.2 min on 16 vCPUs (AMD EPYC).", "Our DFT code, revPBE DFPT permittivity and Born charges with their ground state (8 atoms, 600 k-points, 720-point k-mesh for the field's response in a reduced basis): 4.6 min on 16 vCPUs (AMD EPYC).", "Together these used 1.8 vCPU-hours."]}}